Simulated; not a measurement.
{"formula": "Nb5Ru6Au", "space_group": "Immm", "property": "electric field gradients and quadrupole couplings", "method": {"name": "r²SCAN", "program": "dft", "known_error": "These runs use's own PAW data, which differ from the ground state's."}, "notes": ["The gradients are for atoms at rest. Vzz is the tensor's principal value of largest size. A coupling is the size of eQVzz/h, for the isotope's tabulated quadrupole moment Q (Stone, IAEA, INDC(NDS)-0833, 2021). A site's number counts its element's sites in the structure's order.", "Spin–orbit coupling is left out, which can move the gradients at and beside Au. In our tests it moved some heavy elements' by next to nothing, and Bi's in Bi₂Se₃ by over half."], "caution": "Some of these results are doubtful; see the notes after them.", "structure": {"cell": {"a": 4.359, "b": 6.723, "c": 12.879}, "sites": [["Nb", "2a", 0, 0, 0], ["Nb", "4i", 0, 0, 0.3511], ["Nb", "4j", 0.5, 0, 0.1769], ["Ru", "4h", 0, 0.2778, 0.5], ["Ru", "8l", 0, 0.2294, 0.1711], ["Au", "2d", 0.5, 0, 0.5]], "relaxed_in": "r²SCAN", "starting_structure": "a calculated one from the Alexandria database"}, "values": {"sites": {"Nb1": {"Vzz_1e21_V_per_m2": -6.55, "asymmetry": 0.82, "isotope": "93Nb", "quadrupole_coupling_size_MHz": 50.7, "highest_NQR_line_MHz": 7.97}, "Nb2": {"Vzz_1e21_V_per_m2": -3.69, "asymmetry": 0.73, "isotope": "93Nb", "quadrupole_coupling_size_MHz": 28.5, "highest_NQR_line_MHz": 4.55}, "Nb3": {"Vzz_1e21_V_per_m2": 1.05, "asymmetry": 0.46, "isotope": "93Nb", "quadrupole_coupling_size_MHz": 8.11, "highest_NQR_line_MHz": 1.33}, "Ru1": {"Vzz_1e21_V_per_m2": 4.01, "asymmetry": 0.41, "isotope": "101Ru", "quadrupole_coupling_size_MHz": 44.6, "highest_NQR_line_MHz": 13.0}, "Ru2": {"Vzz_1e21_V_per_m2": -1.76, "asymmetry": 0.55, "isotope": "101Ru", "quadrupole_coupling_size_MHz": 19.6, "highest_NQR_line_MHz": 5.58}, "Au": {"Vzz_1e21_V_per_m2": -6.2, "asymmetry": 0.89, "Vzz_axis": "along a", "isotope": "197Au", "quadrupole_coupling_size_MHz": 81.9, "highest_NQR_line_MHz": 46.1}}}, "ground_state": {"method": "r²SCAN", "program": "dft", "energy_above_hull_meV_per_atom": 47, "magnetic_order": "none"}, "notes_on_the_results": {"notes": ["By Löwdin's projections in the DFT code, Au's d orbitals hold 9.54 electrons, and dxy + dx²−y² − (dxz + dyz)/2 − dz² is 0.00, with z along the axis of Vzz. These counts move charge from anions to cations, so they compare only between sites with like neighbours, and to about 0.03 electron. A positive imbalance makes Vzz more positive, but uneven p orbitals, which aren't counted, often outweigh it.", "The gradient at Au is less sure than the known error says. Those of linear gold(I) were 11 to 38% too small, and those of square-planar gold(III) up to 1.9 mm/s off, most of all where the measured one is near zero.", "At Nb1, Nb2, Nb3, Ru1 and Ru2, a coarser mesh of k-points may change the gradient by up to a quarter, or by 0.04 × 10²¹ V/m² where it is small.", "Where the asymmetry is near 1, Vzz's sign and axis say little."]}, "run_times": {"this_property": ["r²SCAN single point with electric field gradients (12 atoms, 1,024 k-points): 2.4 min on 4 vCPUs (Intel Xeon).", "r²SCAN single point with electric field gradients on a coarser k-mesh as a check (12 atoms, 480 k-points): 75 s on 4 vCPUs (Intel Xeon).", "r²SCAN single point (12 atoms, 480 k-points): 17 s on 16 vCPUs (AMD EPYC).", "Together these used 19 vCPU-minutes."]}}